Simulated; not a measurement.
{"formula": "Ba2Cu4Sb3As", "space_group": "P-4m2", "property": "Bader charges", "method": {"name": "r²SCAN, with Bader's analysis of the density", "program": "our DFT code", "known_error": "In our tests on over 100 crystals, our DFT code's and VASP's mean charges of an element differed by 0.01 e in the median, and by about 0.3 e at most, in perchlorates, where our DFT code's match a calculation with all the electrons."}, "notes": ["Sites are numbered by element in the order of the structure's list, and are given only where an element's atoms differ by 0.05 e or more.", "A Bader charge is not an oxidation state: in a salt it's usually smaller, and in an alloy it also counts how the atoms share the space.", "Our own script averages the atoms' charges, and gives any maximum of the density on a bond between two like atoms of a non-metal or metalloid to those atoms.", "Electrons between the atoms, as in an electride, count as an atom's unless the density has a maximum there.", "The values leave out spin–orbit coupling."], "structure": {"cell": {"a": 4.644, "c": 10.549}, "sites": [["Ba", "2g", 0, 0.5, 0.2486], ["Cu", "1a", 0, 0, 0], ["Cu", "1b", 0.5, 0.5, 0], ["Cu", "2g", 0, 0.5, 0.6165], ["Sb", "1c", 0.5, 0.5, 0.5], ["Sb", "2g", 0, 0.5, 0.8715], ["As", "1d", 0, 0, 0.5]], "relaxed_in": "r²SCAN", "starting_structure": "a calculated one from the Alexandria database"}, "values": {"mean_charges_e": {"Ba": 1.27, "Cu": -0.05, "Sb": -0.57, "As": -0.63}, "charges_of_unlike_sites_e": {"Sb1": -0.3, "Sb2": -0.7}, "mean_basin_volumes_Å3": {"Ba": 25.5, "Cu": 16.1, "Sb": 29.2, "As": 24.5}}, "ground_state": {"method": "r²SCAN", "program": "our DFT code", "energy_above_hull_meV_per_atom": 16, "magnetic_order": "none"}, "run_times": {"this_property": ["Our DFT code, r²SCAN single point with Bader charges (10 atoms, 384 k-points): 55 s on 4 vCPUs (AMD EPYC)."]}}